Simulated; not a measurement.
{"formula": "YbSnF6", "space_group": "R-3", "property": "orbital make-up of the electronic states", "method": {"name": "r²SCAN, with Löwdin's projections of the states", "program": "our DFT code", "known_error": "In our tests on 61 crystals, our DFT code and VASP agreed within 0.05 eV on a centre and 1 point on a share nine times in ten, but another choice of orbitals often changes a share by 10 to 60% of itself, and typically moves a centre by 0.1 eV, or by 0.3 for an early metal's d and 0.7 for a metal's p."}, "notes": ["Our DFT code projects the states on free atoms' orbitals, made orthogonal by Löwdin's method, and our own script averages over energy, so counts and shares are approximate.", "A shell's centre is the mean energy of the middle 80% of its filled states, over all its element's atoms, and its marks are the means around their 10% and 90% points. Its count includes its share of the bonds, so a formally empty shell has one too.", "What a shell has below the lowest energy that is counted, as in the 2s bands of N, O and F, is left out, so its count can be short.", "Energies are from the Fermi level, and states are counted down to −12 eV, or −17 for Sn 5s. A shell may have gaps between its marks, so its centre is a mean and needn't be a level. Weight in a distant band can pull a mark far out, and the centre too.", "Densities of states are of both spins, and are converged to about 5%, except beside narrow peaks and in dips. Those at the Fermi level are averaged over about 0.1 eV, so beside a steep edge they take in its tail.", "The rest of the states lies in shells that aren't named, such as most elements' outer s, or in no orbital, as between the atoms. Most metals' empty p shells aren't projected on, so their neighbours' counts and shares take in part of that weight.", "The d shell of Yb is wide enough to take in part of the neighbours' states, so its weight in the filled states and at the Fermi level can be too high.", "These states are calculated without spin–orbit coupling, which would split Sn 5p and Yb 4f.", "The remaining notes are on the crystal's structure and ground state.", "r²SCAN binds trivalent Yb too weakly, by about 0.6 eV for each Yb atom beyond its usual error, and divalent YbCl₂ by 0.4, in our tests against measurement.", "r²SCAN can give a metal moments that are too large, or that the real one lacks, and can choose the wrong order."], "caution": "The crystal's structure or ground state is in some doubt; see the notes after the results.", "values": {"filled_shells": {"Yb 5d": {"electrons_per_atom": 0.7, "centre_eV": -7.81, "lower_mark_eV": -9.2, "upper_mark_eV": -7.1}, "Yb 4f": {"electrons_per_atom": 13.6, "centre_eV": -0.54, "lower_mark_eV": -0.7, "upper_mark_eV": -0.3}, "Sn 5s": {"electrons_per_atom": 0.7, "centre_eV": -9.58, "lower_mark_eV": -11.5, "upper_mark_eV": -0.2}, "Sn 5p": {"electrons_per_atom": 0.7, "centre_eV": -9.14, "lower_mark_eV": -9.4, "upper_mark_eV": -8.0}, "F 2p": {"electrons_per_atom": 5.6, "centre_eV": -7.53, "lower_mark_eV": -9.4, "upper_mark_eV": -6.7}}, "states_at_the_fermi_level_per_eV_per_atom": 0.47, "mean_states_per_eV_per_atom_in_ranges_from_the_fermi_level": {"−1.5 to 0 eV": 1.16, "−0.3 to 0 eV": 0.76, "0 to 0.3 eV": 0.29, "0 to 1.5 eV": 0.17}, "shares_at_the_fermi_level_percent": {"Yb 4f": 84, "Sn 5s": 7, "F 2p": 4, "Yb 5d": 1, "the rest": 4}, "states_at_the_fermi_level_per_eV_per_atom_of_its_element": {"Yb 5d": 0.029, "Yb 4f": 3.15, "Sn 5s": 0.26, "Sn 5p": 0.005, "F 2p": 0.024}}, "structure": {"cell": {"a": 5.862, "c": 14.728}, "sites": [["Yb", "3a", 0, 0, 0], ["Sn", "3b", 0, 0, 0.5], ["F", "18f", 0.0195, 0.4398, 0.2459]], "relaxed_in": "r²SCAN", "starting_structure": "a guess, made by putting other elements into another crystal's structure, and relaxing or resizing it with learned potentials"}, "ground_state": {"method": "r²SCAN", "program": "our DFT code", "energy_above_hull_meV_per_atom": 113, "magnetic_order": "antiferromagnetic", "kind_of_order_is_decided_in_this_method": false}, "notes_on_the_results": {"notes": ["Within 1.5 eV of the Fermi level the density of states, per eV and atom and averaged over about 0.1 eV, is highest (5.43) at −0.60 eV. It stays above half of that from −0.68 to −0.48 eV. Within 1.5 eV of the Fermi level it is lowest (0.000) at the upper end of that range.", "The remaining notes are on the crystal's structure and ground state.", "The magnetic order is undecided, since the lowest states are too close to rank with confidence.", "r²SCAN puts ytterbium's filled 4f states too high, which often closes a gap. In that functional the crystal's electrons nearly fill whole bands, so the real one may well be a semiconductor.", "Spin–orbit coupling takes the ground state's density of states at the Fermi level from 0.47 to 0.58 per eV per atom.", "Spin–orbit coupling takes the ground state's largest spin moment from 0.28 to 0.17 μB.", "Its moment on Yb probably comes from its 4f states lying too high, since divalent Yb has none."]}, "run_times": {"this_property": ["Our DFT code, r²SCAN single point with density of states (16 atoms, 196 k-points, 1,274-point k-mesh for the density of states, spin-polarised): 9.4 min on 16 vCPUs (Intel Xeon)."]}}